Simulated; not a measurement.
{"formula": "CdUBr6", "space_group": "C2/m", "property": "orbital make-up of the electronic states", "method": {"name": "r²SCAN+rVV10, with Löwdin's projections of the states", "program": "our DFT code", "known_error": "In our tests on 61 crystals, our DFT code and VASP agreed within 0.05 eV on a centre and 1 point on a share nine times in ten, but another choice of orbitals often changes a share by 10 to 60% of itself, and typically moves a centre by 0.1 eV, or by 0.3 for an early metal's d and 0.7 for a metal's p."}, "notes": ["Our DFT code projects the states on free atoms' orbitals, made orthogonal by Löwdin's method, and our own script averages over energy, so counts and shares are approximate.", "A shell's centre is the mean energy of the middle 80% of its filled states, over all its element's atoms, and its marks are the means around their 10% and 90% points. Its count includes its share of the bonds, so a formally empty shell has one too.", "In our tests against measurement (in arXiv:1505.05245 and arXiv:2007.11150), r²SCAN put the d states of Zn and Cd 1.6 to 3.2 eV too high.", "In reality the 5f states of U are much changed by spin–orbit coupling and by correlation, which are left out, so their figures are only a rough guide.", "The shares of the highest filled and the lowest empty state are means over any states that are degenerate with them. Those within 0.3 eV can differ, since a flatter band nearby can outweigh that state.", "The rest of the states lies in shells that aren't named, such as most elements' outer s, or in no orbital, as between the atoms. Most metals' empty p shells aren't projected on, so their neighbours' counts and shares take in part of that weight.", "The d shell of U is wide enough to take in part of the neighbours' states, so its weight in the filled states can be too high.", "These states are calculated without spin–orbit coupling, which would split Br 4p.", "The remaining notes are on the crystal's structure and ground state.", "A partly filled 5f shell has several states in r²SCAN, and a calculation can end in one that is up to 0.1 eV per atom above the lowest, with another gap and another ranking of the magnetic orders.", "The ground state's moments on uranium are the spins alone, without the orbital moments that spin–orbit coupling brings. The real moments on uranium, and their order, may be quite different, or they may vanish.", "r²SCAN puts the filled 5f levels of uranium too high and the empty ones too low, so the real gap may be much wider than r²SCAN's, as it was by 1.5 to 2 eV in our tests of three dioxides.", "r²SCAN+rVV10 can choose the wrong magnetic order, or give one to a crystal that really has none."], "caution": "The crystal's structure or ground state is in some doubt; see the notes after the results.", "structure": {"cell": {"a": 6.729, "b": 11.61, "c": 6.901, "beta": 90.46}, "sites": [["Cd", "2a", 0, 0, 0], ["U", "2c", 0, 0, 0.5], ["Br", "4i", 0.3263, 0, 0.7503], ["Br", "8j", 0.1655, 0.1628, 0.2504]], "relaxed_in": "r²SCAN+rVV10", "starting_structure": "a calculated one from the Alexandria database"}, "values": {"filled_shells": {"Cd 4d": {"electrons_per_atom": 10.0, "centre_eV": -8.53, "lower_mark_eV": -8.6, "upper_mark_eV": -8.4}, "U 6d": {"electrons_per_atom": 2.3, "centre_eV": null, "lower_mark_eV": null, "upper_mark_eV": -2.5}, "U 5f": {"electrons_per_atom": 2.9, "centre_eV": -0.83, "lower_mark_eV": -2.5, "upper_mark_eV": -0.1}, "Br 4p": {"electrons_per_atom": 5.3, "centre_eV": -2.61, "lower_mark_eV": -4.0, "upper_mark_eV": -1.6}}, "shares_within_0.3_eV_of_the_valence_band_top_percent": {"U 5f": 88, "Br 4p": 11, "the rest": 1}, "shares_within_0.3_eV_of_the_conduction_band_bottom_percent": {"U 5f": 84, "Br 4p": 15, "the rest": 1}, "shares_of_the_highest_filled_state_percent": {"U 5f": 82, "Br 4p": 17}, "shares_of_the_lowest_empty_state_percent": {"U 5f": 87, "Br 4p": 12, "the rest": 2}, "other_spins_edge_below_the_valence_band_top_eV": 1.26, "other_spins_edge_above_the_conduction_band_bottom_eV": 0.87, "top_and_bottom_have_opposite_spins": false}, "ground_state": {"method": "r²SCAN+rVV10", "program": "our DFT code", "energy_above_hull_meV_per_atom": 58, "magnetic_order": "ferromagnetic", "kind_of_order_is_decided_in_this_method": false}, "notes_on_the_results": {"notes": ["Part of U 6d lies far down, among the s bands, which pull its lower mark down to −15.0 eV, and can pull its centre too, which comes out at −5.17 eV, so neither is given as a value.", "Energies are from the valence-band top, and states are counted down to −12 eV, or −17 for Cd 4d, U 6d and Br 4p. A shell may have gaps between its marks, so its centre is a mean and needn't be a level. Weight in a distant band can pull a mark far out, and the centre too.", "The remaining notes are on the crystal's structure and ground state.", "The crystal's structure is within 0.1 Å of space group P-31m.", "The magnetic order is undecided, since the lowest states are too close to rank with confidence.", "The magnetic order is in doubt, since the runs that ranked the orders may have filled the orbitals differently."]}, "run_times": {"this_property": ["Our DFT code, r²SCAN+rVV10 single point with density of states (8 atoms, 5×5×5 k-mesh, 800-point k-mesh for the density of states, spin-polarised): 86 s on 16 vCPUs (Intel Xeon)."]}}